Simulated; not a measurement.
{"formula": "MgPd2F8", "space_group": "C2/m", "property": "dielectric response", "method": {"name": "r²SCAN finite displacements for the vibrations and the Born charges, by forces and Berry phases, and HSE06 perturbation theory for the electronic permittivity, at 0 K, in its magnetic order and averaged over that order's domains", "program": "dft", "known_error": "In our tests of this method on magnetic insulators in which HSE06 gave a value, most of them with a U, the electronic permittivity was typically 5% from the measured one (12 crystals, whose mean errors reached 10%), and the static one typically 7% (15, many measured at room temperature, whose mean errors reached 21%), but no tested crystal had a moment on a 4d or 5d metal."}, "notes": ["Perturbation theory here doesn't take r²SCAN with spin, so the electronic permittivity is HSE06's, on the same structure.", "The indices and the reflectance, at normal incidence, hold well below the gap and above the vibrations, and the polarisability is by Clausius and Mossotti's relation. A single permittivity is a mean over directions, and the single index and the reflectance follow from the mean electronic permittivity. The principal indices are listed lowest first, and the birefringence is their spread.", "Tensors have x along a and y in the plane of a and b, and a Born tensor is that of the atom at its site's listed position, with a row for each direction of the field. An element's sites are numbered in the structure's order.", "The listed frequencies are harmonic, at Γ and transverse, with each degenerate set given once. Stability away from Γ wasn't calculated.", "The remaining notes are on the crystal's structure and ground state.", "r²SCAN can choose the wrong magnetic order, or give one to a crystal that really has none."], "caution": "Some of these results are doubtful; see the notes after them.", "structure": {"cell": {"a": 9.028, "b": 6.631, "c": 4.541, "beta": 94.04}, "sites": [["Mg", "2a", 0, 0, 0], ["Pd", "4i", 0.3753, 0, 0.7499], ["F", "4i", 0.1622, 0, 0.7381], ["F", "4i", 0.404, 0, 0.2487], ["F", "8j", 0.1187, 0.2086, 0.2379]], "relaxed_in": "r²SCAN", "starting_structure": "a calculated one from the Alexandria database"}, "values": {"static_permittivity": 6.2, "electronic_permittivity": 3.18, "ionic_permittivity": 3.02, "refractive_index": 1.78, "principal_refractive_indices": [1.681, 1.696, 1.96], "birefringence": 0.279, "reflectance_below_the_gap": 0.079, "electronic_polarisability_Å3_per_formula_unit": 13.6, "static_permittivity_tensor": [[4.66, 0, -0.67], [0, 5.62, 0], [-0.67, 0, 8.32]], "electronic_permittivity_tensor": [[2.84, 0, -0.13], [0, 2.88, 0], [-0.13, 0, 3.83]], "born_charges_e": [{"site": "Mg", "mean": 2.55, "tensor": [[2.71, 0, -0.56], [0, 3.02, 0], [0.07, 0, 1.94]]}, {"site": "Pd", "mean": 2.86, "tensor": [[2.76, 0, -0.14], [0, 2.79, 0], [-0.12, 0, 3.04]]}, {"site": "F1", "mean": -0.97, "tensor": [[-1.86, 0, 0.33], [0, -0.52, 0], [0.09, 0, -0.55]]}, {"site": "F2", "mean": -1.22, "tensor": [[-1.13, 0, 0.16], [0, -0.2, 0], [0.14, 0, -2.33]]}, {"site": "F3", "mean": -0.97, "tensor": [[-0.56, 0.01, -0.04], [-0.2, -1.79, -0.27], [-0.08, -0.13, -0.56]]}], "infrared_active_frequencies_cm-1": [124, 163, 182, 222, 231, 248, 269, 284, 344, 348, 394, 471, 555, 563, 588], "permittivity_that_each_adds": [0.01, 0.05, 0.0, 0.0, 0.26, 0.67, 0.0, 0.7, 0.34, 0.24, 0.17, 0.01, 0.08, 0.31, 0.19], "other_optical_frequencies_cm-1": [90, 103, 117, 158, 196, 227, 237, 251, 269, 301, 342, 451, 530, 558, 611], "highest_polar_longitudinal_frequency_cm-1": 667}, "ground_state": {"method": "r²SCAN", "program": "dft", "energy_above_hull_meV_per_atom": 79, "magnetic_order": "antiferromagnetic", "kind_of_order_is_decided_in_this_method": false}, "notes_on_the_results": {"notes": ["Of the 3.02 that the ions add to the mean permittivity, 0.70 comes from the vibration at 284 cm⁻¹ (kinetic energy 75% F, 15% Pd and 11% Mg), 0.67 from that at 248 cm⁻¹ (79% F and 11% Pd) and 0.34 from that at 344 cm⁻¹ (69% Mg and 24% F). The lowest vibration that adds 0.1 or more is at 231 cm⁻¹ (79% F and 18% Mg), and adds 0.26. The polar vibrations' mean frequency, weighted by what each adds and taken over inverse squares, is 304 cm⁻¹. That leaves out those under 231 cm⁻¹, which together add only 0.06.", "The lowest optical vibration's kinetic energy is 100% F, and the highest one's 91% F.", "Where the gap without exact exchange is narrow or closed, as it is here, HSE06's electronic permittivity can be far off.", "Whether it has a gap depends on its magnetic state, since it is a metal in at least one other that was tried.", "The structure's symmetry forbids piezoelectricity.", "For comparison, the crystal was relaxed again and calculated wholly in PBEsol, with a U of 3.5 eV on Pd. Its volume there is 1.1% larger. Its gap on the k-mesh is then 1.49 eV. That gives a mean electronic permittivity of 4.31 and a static one of 7.37, with the lowest vibration at 81 cm⁻¹. That relaxation, and any run in PBEsol with phonons or Berry phases, count in this record's times, but not in its values.", "The remaining notes are on the crystal's structure and ground state.", "The magnetic order is undecided, since a start with parallel spins from this structure ends lower.", "Relaxed from the crystal's structure, a start with parallel spins ends as low or lower, so the magnetic order is in doubt.", "Without a U, the gap in r²SCAN of a compound with moments on an open d shell can be several times too narrow."]}, "run_times": {"this_property": ["r²SCAN finite-difference Γ-point phonons with their ground state (22 atoms, 96 k-points, spin-polarised): 12 min on 16 vCPUs (Intel Xeon).", "r²SCAN single point with Berry-phase polarisation, 34 runs (22 atoms, 210 k-points, spin-polarised): 25 s to 1.9 min each on 16 vCPUs (Intel Xeon), summing to 48 min.", "HSE06 single point (22 atoms, 36 k-points, spin-polarised): 59 s on 16 vCPUs (Intel Xeon).", "HSE06 DFPT permittivity and Born charges with their ground state (22 atoms, 36 k-points, further k-points of its own for the field's response, spin-polarised): 20 min on 32 vCPUs (Intel Xeon).", "PBEsol+U single point, 4 runs (22 atoms, spin-polarised): from 15 s (24 k-points, light settings) to 18 s (36 k-points) on 4 vCPUs (Intel Xeon), summing to 68 s.", "PBEsol+U single point (22 atoms, 168 k-points, spin-polarised): 31 s on 16 vCPUs (Intel Xeon).", "PBEsol+U search for the lowest filling of the orbitals, 2 runs (22 atoms, 12 k-points, spin-polarised, light settings): 11 to 16 s each on 4 vCPUs (Intel Xeon).", "PBEsol+U relaxation (22 atoms, 36 k-points, spin-polarised, 8 steps): 21 s on 16 vCPUs (Intel Xeon).", "PBEsol+U single point with band energies, 3 runs (22 atoms, 168 k-points, spin-polarised): from 30 s (bands at 80 k-points) to 44 s (bands at 151 k-points) on 16 vCPUs (Intel Xeon), summing to 1.8 min.", "PBEsol+U DFPT Γ-point phonons, permittivity and Born charges with their ground state (22 atoms, 60 k-points, further k-points of its own for the field's response, spin-polarised): 2.6 min on 16 vCPUs (Intel Xeon).", "Together these used 28 vCPU-hours."]}}